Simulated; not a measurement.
{"film": "amorphous In–Zn oxide (In:Zn = 1:1)", "defect": "one added H", "method": "Plane-wave PAW DFT in VASP 6.6.1, with the potentials In_d, Ga_d_GW, Zn, O and H, at 450 eV, in a periodic amorphous cell of about 72 metal atoms, made self-consistent at the one k-point (¼, ¼, ¼). Each run begins with a rough one in PBEsol, which in a charged cell gives a BRMIX warning, as it starts from neutral atoms. Every run is a single point at a structure that r²SCAN relaxed in our DFT code, in a cell that a learned potential had quenched. A defect's structure is a minimum from a search about one site. It needn't be the lowest there, nor its charge the stable one. The cell has one defect for about 100 O, and a uniform background cancels any charge. Its O are matched to the perfect film's by the least movement, which also names any vacant site, and a distance from the defect is from the nearest of that site and its H. The O K edge is the absorption of X-rays by one O's 1s electron, in the dipole approximation, as the mean of three polarisations. The cell is made self-consistent, without spin, with a whole 1s electron or half of one taken from that O and from the cell, in the meta-GGA r²SCAN or LAK. With that density held, the empty levels are found at four special k-points. A line's energy is its level, plus the cost in total energy of the whole hole in the same functional, plus one constant for each method, which puts crystalline ZnO's highest peak at 537.6 eV, the median of seven published spectra, which span 1.1 eV. Lines are Gaussians, 1 eV wide at half height, and there are no vibrations or excitations of a second electron. Everything is for 528 to 548 eV. The edge is where the cross-section first reaches 0.25 Mb, the mean energy is weighted by it, and a peak is a maximum that stands out by 3% of the highest. An initial-state shift is the depth of r²SCAN's 1s level with no hole, less the mean in the perfect cell. For that, the levels of the half of the atoms that lie furthest from the defect are aligned with the perfect cell's. The O is the hydroxyl's, or at a vacancy the one within 4 Å whose level the vacancy changes most, up or down. It's compared with the O at the same site of the perfect film. A film's spectrum would be the mean over all its O. The initial-state shifts aren't corrected for the charged defect's periodic images or background. In, Ga and Zn count as bonded to O within 2.65, 2.35 and 2.5 Å, and to H within 2.45, 2.2 and 2.25, and H to O within 1.3.", "film's_making": "The film is modelled by 7 cubic, periodic and stoichiometric cells of 162 atoms, with no surface and no hydrogen of their own. A learned potential cooled each from a melt, at 10 K/ps from 1,900 to 700 K, at no pressure. 5 more of this film's cells were dropped for beginning to crystallise. r²SCAN relaxed the cells to zero pressure, though a cube keeps a shear stress of about 1 GPa, and aged them: it put a vacancy (neutral, and +2) or a proton at each O, or a hydride beside each metal atom, relaxed, undid that and relaxed again, and kept any form that was over 0.04 eV lower with no O–O or metal–metal bond. A wider search can still find lower ones. A sputtered or ALD film isn't made so, and its structure may differ.", "known_errors": "At three sites in r²SCAN with a whole hole, a 3×3×3 mesh in place of the four k-points changed the cross-section by 1% on average, and moved the edge and peaks by at most 0.1 eV, though a faint peak can come or go. No larger cell was tried, and no second code has repeated a spectrum.", "lab_check": "Six measured peaks of crystalline β-Ga₂O₃, In₂O₃ and Mg(OH)₂ were compared with our nearest ones. On the scale that we had fixed beforehand, from the highest peaks of ZnO and MgO, r²SCAN's with a whole hole were 1.0 eV off on average, or 30% of the peaks' spacing, which misses our bar of 15%. That matched different peaks of MgO, so after seeing the spectra we set the scale here on ZnO alone. On it the miss is 0.5 eV (15%) with a whole hole in either functional, which is no fresh test. Half a hole does as well on the oxides, but gives no separate first peak in the hydroxide. The heights weren't checked, and we found no measured spectrum of a film like these or of a defect.", "series": "O K edges: added H atoms in amorphous In–Zn oxide (In:Zn = 1:1)", "cell": {"name": "cell 1, site 97", "atoms_with_no_defect": "In36 Zn36 O90", "side_Å": 12.82, "film's_density_g/cm³": 6.32}, "charge": "+1", "hydrogen_is": "a hydroxyl", "atoms_within_4_Å_of_the_defect_or_described_below,_by_their_numbers_in_this_cell,_xyz_in_Å": "H 162: 0.00 0.00 0.00; O 146: -0.51 -0.42 -0.71; O 78: -0.93 2.23 0.09; In 16: -2.29 0.79 -0.64; In 9: -0.45 -2.55 -0.45; O 112: 1.14 -2.27 1.07; O 118: 1.02 0.74 2.51; O 139: 1.62 1.39 -1.93; In 13: 1.48 -0.59 -2.44; O 97: -2.10 0.54 2.17; In 34: -0.73 2.16 2.18; Zn 38: 1.26 -1.16 2.74; In 15: 0.64 3.08 -1.03; O 85: 1.22 -2.57 -1.76; O 81: -1.68 -2.82 1.32; O 135: 3.44 -0.51 0.69; In 2: 2.88 1.33 1.69; O 117: 2.18 2.86 0.47; In 21: -1.93 -1.38 2.88; In 31: 2.82 -2.59 -0.15; O 130: -0.13 -0.88 -3.82; O 143: -2.59 1.11 -2.74", "about_this_form": ["The film doesn't go back once this defect is undone, so its changes include a lasting rearrangement."], "O": "atom 146", "is": "a hydroxyl's O", "neighbours_(and_how_many_O_each_metal_has)": "In at 2.15 Å (6 O), In at 2.16 Å (5 O), In at 2.64 Å (6 O); H at 0.970 Å", "from_the_defect_Å": 0.97, "in_the_perfect_film": "In at 2.02 Å (5 O), In at 2.06 Å (6 O), In at 2.16 Å (5 O)", "moved_from_there_Å": 0.24, "initial-state_shift_in_r²SCAN_eV": 1.3, "of_which_the_change_from_the_perfect_film_eV": 1.48, "absorption_in_the_perfect_film": {"cross-section_in_Mb_at_every_0.5_eV_from_528_eV": {"r²SCAN, whole hole": "0.00 0.00 0.00 0.00 0.02 0.07 0.17 0.32 0.51 0.69 0.91 1.01 0.87 0.67 0.53 0.49 0.51 0.54 0.63 0.68 0.72 0.74 0.75 0.73 0.65 0.59 0.52 0.44 0.38 0.34 0.31 0.28 0.29 0.32 0.32 0.30 0.28 0.28 0.28 0.29 0.29", "r²SCAN, half a hole": "0.00 0.00 0.00 0.01 0.05 0.11 0.21 0.34 0.46 0.68 0.98 1.09 0.93 0.77 0.65 0.58 0.57 0.63 0.68 0.76 0.83 0.91 0.95 0.90 0.84 0.77 0.69 0.61 0.50 0.41 0.37 0.37 0.39 0.39 0.35 0.33 0.32 0.31 0.31 0.31 0.32", "LAK, whole hole": "0.00 0.00 0.00 0.00 0.03 0.09 0.19 0.34 0.52 0.69 0.89 0.96 0.83 0.67 0.56 0.52 0.51 0.52 0.60 0.65 0.69 0.70 0.70 0.69 0.63 0.57 0.51 0.44 0.37 0.34 0.31 0.28 0.29 0.32 0.32 0.29 0.27 0.28 0.28 0.29 0.29"}, "peaks_in_eV_(and_Mb)": {"r²SCAN, whole hole": "533.4 (1.01), 539.1 (0.75), 544.8 (0.33)", "r²SCAN, half a hole": "533.4 (1.09), 538.9 (0.95)", "LAK, whole hole": "533.4 (0.97), 539.2 (0.70), 544.8 (0.32)"}, "edge_eV": {"r²SCAN, whole hole": 531.28, "r²SCAN, half a hole": 531.17, "LAK, whole hole": 531.23}, "mean_energy_eV": {"r²SCAN, whole hole": 538.14, "r²SCAN, half a hole": 538.31, "LAK, whole hole": 538.12}}, "absorption_with_the_defect": {"cross-section_in_Mb_at_every_0.5_eV_from_528_eV": {"r²SCAN, whole hole": "0.00 0.00 0.00 0.00 0.00 0.00 0.00 0.00 0.01 0.05 0.12 0.26 0.56 0.95 1.36 1.75 1.62 1.08 0.70 0.55 0.49 0.48 0.54 0.64 0.65 0.62 0.65 0.71 0.68 0.59 0.53 0.49 0.45 0.42 0.37 0.31 0.29 0.30 0.31 0.31 0.31", "r²SCAN, half a hole": "0.00 0.00 0.00 0.00 0.00 0.00 0.00 0.00 0.02 0.06 0.12 0.24 0.38 0.54 0.80 1.11 1.32 1.35 1.17 0.90 0.68 0.65 0.75 0.80 0.77 0.77 0.83 0.87 0.83 0.74 0.69 0.63 0.59 0.55 0.46 0.39 0.38 0.37 0.36 0.35 0.36", "LAK, whole hole": "0.00 0.00 0.00 0.00 0.00 0.00 0.00 0.00 0.01 0.05 0.13 0.27 0.59 1.06 1.44 1.70 1.53 1.03 0.70 0.54 0.47 0.45 0.50 0.60 0.63 0.60 0.60 0.67 0.68 0.60 0.53 0.50 0.46 0.42 0.38 0.31 0.28 0.28 0.29 0.29 0.30"}, "peaks_in_eV_(and_Mb)": {"r²SCAN, whole hole": "535.6 (1.79), 541.6 (0.71)", "r²SCAN, half a hole": "536.3 (1.36), 541.5 (0.87)", "LAK, whole hole": "535.6 (1.72), 541.8 (0.68)"}, "edge_eV": {"r²SCAN, whole hole": 533.47, "r²SCAN, half a hole": 533.54, "LAK, whole hole": 533.45}, "mean_energy_eV": {"r²SCAN, whole hole": 539.07, "r²SCAN, half a hole": 539.73, "LAK, whole hole": 539.01}}, "change_from_the_perfect_film_eV": {"edge": {"r²SCAN, whole hole": 2.18, "r²SCAN, half a hole": 2.36, "LAK, whole hole": 2.22}, "mean energy": {"r²SCAN, whole hole": 0.93, "r²SCAN, half a hole": 1.42, "LAK, whole hole": 0.9}}, "run_times": ["r²SCAN ground state, with core levels and field gradients, in VASP, 2 runs (162 to 163 atoms): 546 to 642 s each on 16 vCPUs (Intel Xeon).", "r²SCAN single point with a core hole, and its absorption at that density, in VASP, 2 runs (162 to 163 atoms): 2,078 to 2,340 s each on 16 vCPUs (AMD EPYC, Intel Xeon).", "r²SCAN single point with half a core hole, and its absorption at that density, in VASP, 2 runs (162 to 163 atoms): 2,094 to 3,045 s each on 16 vCPUs (Intel Xeon).", "LAK single point with a core hole, and its absorption at that density, in VASP, 2 runs (162 to 163 atoms): 2,022 to 3,201 s each on 16 vCPUs (AMD EPYC).", "LAK ground state, with core levels and field gradients, in VASP, 2 runs (162 to 163 atoms): 884 to 934 s each on 16 vCPUs (AMD EPYC)."]}